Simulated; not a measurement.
{"fragment": "SiH3N(CH3)2", "formula": "SiC2H9N", "face": "C49-TiSi₂(021)", "about": "Part of a network of reactions for the thermal atomic layer deposition of TiSi2 on itself. The slab was cut from the crystal at rev-vdW-DF2's lattice (a = 3.537, b = 13.585, c = 3.572 Å), and is 8.6 Å thick, with its lowest 56% of atoms held and Si outermost. In rev-vdW-DF2 it had the lowest surface energy, by only 0.1%, of 34 endings of 9 low-index faces that aren't polar, each in its smallest cell, at chemical potentials midway between those of the film's equilibria with its two neighbouring solids. In rev-vdW-DF2's tests of this slab with Cl, CO and an adatom, a finer k-mesh than the energies' moved an energy of adsorption by up to 0.010 eV (0.7%), a wider cell (where the site was the same) by 0.01 eV (0.8%), and more held layers by 0.04 eV (3.3%), where the percentages are of those energies' mean size. By rev-vdW-DF2's static energies this ending would take up more Si even at the film's Si-poor limit, so a lone fragment here binds to a face that would probably be partly covered. The solid TiSi2 of a cycle's reactions is the usual form, against which this one's static energy is -0.015 eV an atom in rev-vdW-DF2. The film is taken to be this form of the crystal, though it may grow in another, or be amorphous.", "method": "Plane-wave PAW DFT. rev-vdW-DF2 made the structures and vibrations, from starts that learned potentials proposed, and r²SCAN+rVV10, optB88-vdW and RPBE are single points on those structures. optB88-vdW is close kin to rev-vdW-DF2, so their agreement shows little, and RPBE has no dispersion, so it binds large fragments too weakly. A star marks what is adsorbed. Each fragment is alone in its cell on a clean face, where a film that grows is crowded and rough. Energies are electronic, with no zero-point energy unless they say so. The slab is Ti30Si60, with its lowest 50 atoms held, in a cell of 1.36 nm² by 25 Å, with a dipole correction. Its k-mesh is 2×2 shifted for structures and 3×3 for energies, which are extrapolated from a Gaussian smearing of 0.2 eV. Each energy had a search for lower electronic states. rev-vdW-DF2's also tested for a magnet, and the other methods have spin only where it found one. Free molecules and solids were relaxed in rev-vdW-DF2 too, in cells and meshes of their own, and each method has one cutoff for them and the slab. Atoms count as bonded within 1.22 times the sum of their covalent radii plus 0.1 Å, and hollows of different stacking aren't told apart. Wavenumbers are with the slab held still, so by the reduced mass the stretch of a bond to one of its atoms is too low, by up to about half where that atom is much the lighter.", "search": "The learned potential PET-MAD relaxed 112 starts, which were made by bringing the free molecule down onto the face, and as that could put its centre on the slab, 48 more that were docked. It then tried 64 changes to the lowest. Another learned potential relaxed 144 more starts. DFT relaxed 5 of the proposed structures.", "known_errors": ["Against 9 binding energies of H, O and small molecules on Ru, Rh and Ir, derived from measurements, the mean absolute error was 0.33 eV (29% of the mean size) in rev-vdW-DF2, 0.49 (43%) in r²SCAN+rVV10, 0.33 (29%) in optB88-vdW and 0.29 (25%) in RPBE. In rev-vdW-DF2, all of them were too strong. RPBE's error is mostly that of NH₃ and two alkanes, which it binds too weakly or not at all. In rev-vdW-DF2, 7 differences between them of over 0.2 eV (0.61 on average) were 25% off, and 100% had the right sign. So rev-vdW-DF2 missed our pass mark (0.2 eV and 25%, with differences under 50% off and 85% right in sign). Trends between faces are barely tested. No measured case had a halogen, a precursor or a large ligand, or was on Mo or a compound.", "A random 75 early fragments were searched again, about three times as hard and from another seed. In rev-vdW-DF2 that found a state over 0.1 eV lower (3% of a mean formation energy) in 6 of them, by at most 0.8 eV. The larger ones among them had had about 50 to 65 starts on PET-MAD, where later ones have 112."], "first_starts_that_became_something_else_on_PET-MAD": {"SiH2N(CH3)2* + H*": 1}, "adsorption_energy_eV": {"reaction": "SiH3N(CH3)2(g) → SiH3N(CH3)2*", "rev-vdW-DF2": -1.29, "r²SCAN+rVV10": -1.37, "optB88-vdW": -1.17, "RPBE": -0.02, "range": "1.35 eV, 140% of their mean size (0.20 eV without RPBE)", "signs": "too near zero to tell"}, "formation_energy_eV": {"reaction": "2 CH4(g) + NH3(g) + SiH4(g) → SiH3N(CH3)2* + 3 H2(g)", "rev-vdW-DF2": 0.33, "r²SCAN+rVV10": 0.49, "optB88-vdW": 0.41, "RPBE": 2.11, "range": "1.78 eV, 213% of their mean size (0.16 eV without RPBE)", "signs": "agree"}, "desorption": {"about": "Whole, by detailed balance with an ideal gas, assuming that every collision sticks with no barrier, on 15 sites a nm². It may react sooner. The adsorbate's atoms vibrate harmonically on a rigid slab, with imaginary modes and those under 50 cm⁻¹ raised to that, which understates the entropy of what is loosely bound.", "°C": [200, 300, 400], "rev-vdW-DF2_zero_point_change_on_adsorbing_eV": 0.02, "free_energy_of_adsorption_at_10_Pa_eV": {"rev-vdW-DF2": [0.17, 0.47, 0.77], "r²SCAN+rVV10": [0.09, 0.4, 0.7], "optB88-vdW": [0.29, 0.6, 0.9]}, "log10_rate_constant_per_s": {"rev-vdW-DF2": [5.8, 8.1, 9.7], "r²SCAN+rVV10": [5.0, 7.4, 9.1], "optB88-vdW": [7.1, 9.2, 10.6], "range": [2.1, 1.8, 1.5]}, "unbound_at_this_structure_or_too_weakly_bound_for_a_rate_in": ["RPBE"]}, "in_rev-vdW-DF2": {"bonded": "N to 1 Si; Si to 1 Si and 2 Ti; H to 1 Ti (×2)", "bonds_to_the_slab_Å": {"N5–Si(s)": [1.9], "Si10–Ti(s)": [2.63, 2.63], "Si10–Si(s)": [2.83], "H11–Ti(s)": [1.85], "H13–Ti(s)": [1.85]}, "own_bonds_Å": {"C1–N5": 1.49, "N5–C6": 1.49, "N5–Si10": 1.97, "Si10–H11": 1.67, "Si10–H12": 1.5, "Si10–H13": 1.67}, "bader_charge_e": -0.88, "bader_charges_e": {"C1": 0.28, "N5": -1.5, "C6": 0.28, "Si10": 1.73}, "work_function_eV": {"clean": 4.95, "with_it": 4.12}, "d_band_centre_of_the_bonded_atoms_when_clean_eV": 1.01, "largest_move_of_a_slab_atom_Å": 1.05, "wavenumbers_cm-1": "117 122 141 183 197 215 237 283 333 334 447 492 537 617 715 759 872 993 1076 1090 1142 1147 1191 1237 1378 1383 1401 1415 1416 1427 1437 1446 2124 2931 2933 3006 3006 3015 3018", "poses_and_their_eV_above_it_on_the_structures_mesh": [["N to 1 Si; Si to 1 Si and 2 Ti; H to 1 Ti (×2)", 0.0], ["N to 1 Si; Si to 1 Si and 2 Ti; H to 1 Ti (×2)", 0.13], ["N to 1 Si; Si to 2 Si and 2 Ti; H to 1 Ti (×2)", 0.29], ["N to 1 Si; Si to 1 Si and 1 Ti; H to 1 Si and 1 Ti", 0.53]], "structure_Å": "C1 0.00 0.00 2.67; H2 0.61 -0.69 2.08; H3 -0.46 -0.55 3.51; H4 0.65 0.80 3.07; N5 -1.07 0.60 1.83; C6 -1.81 1.58 2.68; H7 -1.11 2.33 3.07; H8 -2.29 1.05 3.51; H9 -2.58 2.09 2.08; Si10 -2.26 -0.76 1.03; H11 -0.91 -1.73 0.87; H12 -2.79 -1.37 2.29; H13 -3.40 0.44 0.87; Si(s) -0.49 1.27 0.16; Ti(s) -3.55 0.34 -0.97; Ti(s) -0.99 -1.89 -0.97"}, "notes_on_the_results": {"doubts": ["It moves an atom of the slab by 1.05 Å, so it doesn't simply lie on the face as that was cut."]}, "run_times": ["a search for a fragment's poses with the learned potential PET-MAD (103 atoms): 1,850 s on 16 vCPUs (Intel Xeon).", "relaxations with a learned potential, and not DFT (103 atoms): 27 s on one shared H100.", "rev-vdW-DF2 relaxation of a slab, 6 runs (90 to 103 atoms): 52 to 217 s each on 16 vCPUs (AMD EPYC, Intel Xeon).", "rev-vdW-DF2 single point on a slab, with a search for lower electronic states, 3 runs (90 to 103 atoms): 31 to 371 s each on 16 vCPUs (AMD EPYC, Intel Xeon).", "r²SCAN+rVV10 single point on a slab, with a search for lower electronic states, 2 runs (90 to 103 atoms): 119 to 172 s each on 16 vCPUs (AMD EPYC, Intel Xeon).", "optB88-vdW single point on a slab, with a search for lower electronic states, 2 runs (90 to 103 atoms): 33 to 69 s each on 16 vCPUs (AMD EPYC, Intel Xeon).", "RPBE single point on a slab, with a search for lower electronic states, 2 runs (90 to 103 atoms): 44 to 54 s each on 16 vCPUs (AMD EPYC, Intel Xeon).", "rev-vdW-DF2 force constants of an adsorbate by finite differences in the DFT code, 3 runs (103 atoms): 311 to 1,071 s each on 16 vCPUs (AMD EPYC, Intel Xeon)."]}